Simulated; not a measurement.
{"formula": "K4CdBr6", "space_group": "R-3c", "property": "lattice thermal conductivity", "of": {"temperature_K": 300}, "method": {"name": "the phonons' Boltzmann equation with three-phonon, four-phonon and isotope scattering, and wave-like tunnelling between branches, on forces from r²SCAN+rVV10", "program": "The DFT code, phono3py 4.13 and FourPhonon 1.3, with our own scripts for the force constants", "known_error": "In our tests near 300 K, some in PBEsol, crystals that were too anharmonic for this method or had imaginary modes came out at 0.3 to 4 times the measured value."}, "notes": ["The crystal is taken as perfectly ordered, and any mixing of its elements on one kind of site, as in a solid solution, would usually lower the conductivity, and greatly if their masses differ widely.", "An element's sites are numbered in the order in which the structure lists them.", "Wavevectors q are in the reciprocal axes of the conventional cell.", "The remaining notes are on the crystal's structure and ground state.", "The gap of a halide in r²SCAN+rVV10 is typically 25 to 35% too narrow, by our tests."], "caution": "Some of these results are doubtful; see the notes after them.", "structure": {"cell": {"a": 12.6, "c": 15.493}, "sites": [["K", "6a", 0, 0, 0.25], ["K", "18e", 0.3823, 0, 0.25], ["Cd", "6b", 0, 0, 0], ["Br", "36f", 0.0344, 0.1955, 0.396]], "relaxed_in": "r²SCAN+rVV10", "starting_structure": "a calculated one from the Materials Cloud three-dimensional crystals database, as copied in the data set Massive Atomic Diversity"}, "values": {"conductivity_W_per_m_K": null}, "ground_state": {"method": "r²SCAN+rVV10", "program": "dft", "energy_above_hull_meV_per_atom": 0, "magnetic_order": "none"}, "notes_on_the_results": {"notes": ["The conductivity isn't settled, since in displacements as large as thermal motion's at 300 K the cubic forces are 30.7% of the harmonic ones, and we trust force constants of the lattice at rest only up to 30%. Its phonons' widths are on average 7.5% of their frequencies. The fitted force constants give no imaginary phonon.", "The solution itself came to 0.48 W/(m K), as a mean over directions. That and the figures below may be far off, and count as no values. In our tests, crystals that were too anharmonic mostly came out at 0.4 to 0.9 times their measured conductivities, but CuI at 4 times. The force constants were fitted to the forces in 64 randomly displaced supercells, with Born charges found by perturbation theory with r²SCAN.", "By direction, the solution came to 0.43 W/(m K) in the plane of a and b, and 0.60 along c.", "The heat capacity is 1.26 MJ/(m³ K). In displacements as large as classical thermal motion's, the cubic forces are 31% of the harmonic ones. The strongest bonds set that figure, which says little of a loosely held atom. Over all the modes, most of which carry little heat, the phonons' widths are on average 7.5% of their frequencies. Four-phonon collisions make 12% of the scattering of those that carry the heat.", "Half of the heat is carried by phonons below 24 cm⁻¹, and nine tenths below 77, in a spectrum that reaches 182. Half is carried by free paths of over 8.0 nm, in modes that hold 0.82% of the heat capacity. Half is carried by phonons that are faster than 1.5 km/s, and half by those that live longer than 4.3 ps. These medians follow whichever modes still carry the heat, so more scattering can raise them.", "By frequency, in steps of 10 cm⁻¹ from zero, the shares of the heat are 7, 31, 22, 14, 6, 4, 3, 4, 3 and 2%, with 5% above 100. By branch, counted from the lowest at each wavevector, the first 6 carry 20, 24, 19, 7, 5 and 2%, and the other 60 together 22%.", "These are the 8 modes with the largest shares of the heat on this mesh of 375 wavevectors, each with its number of equivalent wavevectors, its frequency, speed and lifetime, and their joint share: branch 3 at q = (1/5, 0, 0), ×6, 18 cm⁻¹, 2.8 km/s, 11 ps, 5.6%; branch 3 at q = (0, 0, 1/5), ×2, 13 cm⁻¹, 3.1 km/s, 27 ps, 3.9%; branch 3 at q = (1/5, 0, 1/5), ×6, 22 cm⁻¹, 2.9 km/s, 8.7 ps, 3.7%; branch 2 at q = (1/5, 0, 0), ×6, 11 cm⁻¹, 1.8 km/s, 17 ps, 3.5%; branch 1 at q = (1/5, 0, 0), ×6, 9 cm⁻¹, 1.5 km/s, 21 ps, 3.2%; branch 3 at q = (0, 1/5, 1/5), ×6, 22 cm⁻¹, 2.8 km/s, 6.9 ps, 2.8%; branch 1 at q = (0, 1/5, 1/5), ×6, 12 cm⁻¹, 1.6 km/s, 18 ps, 2.6%; branch 2 at q = (0, 1/5, 1/5), ×6, 13 cm⁻¹, 1.7 km/s, 17 ps, 2.5%. The modes nearest Γ also stand for the longer waves that the mesh misses, so their shares, and those of the lowest frequencies, depend on the mesh.", "It would be 9% higher without four-phonon scattering, the same with one isotope of each element, and the same by relaxation times. Tunnelling between modes gives 41% of it, or 0.20 W/(m K), which is left out of the shares of the heat above. Our own correction for the longest sound waves, which phono3py's mesh samples poorly, gives 8% of the conductivity. In grains of 100 nm, whose walls scatter every phonon, it is 0.44 W/(m K), or 92% as much. That includes 0.20 W/(m K) of tunnelling, which was calculated again with the walls' scattering added to the modes' widths. Of the heat in those grains, tunnelling aside, half is carried below 28 cm⁻¹ and nine tenths below 80, and the lowest three branches carry 59%. With tunnelling, the conductivity within such a grain is 0.39 W/(m K) along a, 0.39 along b and 0.54 along c. Tunnelling isn't calculated again for the mean values without four-phonon scattering and with one isotope of each element, but is held at 0.20 W/(m K).", "By the fitted force constants, the lowest optical mode at Γ is 27 cm⁻¹, with 68% of its kinetic energy on Br and 32% on K (21% on K1 and 11% on K2); and the lowest mode of the waves that double the cell, at q = (1/2, 0, 1/2), is 27 cm⁻¹, moving the atoms mostly perpendicular to c, with 68% of its kinetic energy on Br, 21% on K (12% on K2) and 11% on Cd. Under 40 cm⁻¹ the fit can be off by tens of cm⁻¹, and can hide a weak instability. A mode can be low because its atoms are heavy, so these shares needn't show which atom is held most loosely.", "At 300 K its phonons are strongly damped. Heat then also shifts their frequencies, which is left out, and can change the value by a third or more.", "A separate calculation of its harmonic spectrum, by frozen waves, found no imaginary mode at its own wavevectors."]}, "run_times": {"this_property": ["Drawing of randomly displaced supercells: 2 s on 4 vCPUs (AMD EPYC).", "r²SCAN+rVV10 single point, 66 runs: from 8 s (66 atoms, 2 k-points) to 34 s (110 atoms, 4 k-points) on 16 vCPUs (AMD EPYC), summing to 17 min.", "r²SCAN+rVV10 single point, 2 runs (66 atoms, 1 k-point): 14 to 15 s each on 4 vCPUs (AMD EPYC).", "r²SCAN DFPT permittivity and Born charges with their ground state (22 atoms, 3×3×3 k-mesh, further k-points of its own for the field's response): 22 s on 16 vCPUs (AMD EPYC).", "phono3py and FourPhonon, phonon Boltzmann transport with three-phonon scattering and randomly sampled four-phonon processes, after a fit of force constants to given forces (22 atoms, 375 three-phonon q-points): 4.7 min on 16 vCPUs (Intel Xeon).", "Together these used 5.9 vCPU-hours."]}}